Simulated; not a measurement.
{"formula": "BaCe(AsO4)2", "space_group": "P-3", "property": "orbital make-up of the electronic states", "method": {"name": "r²SCAN, with Löwdin's projections of the states", "program": "our DFT code", "known_error": "In our tests on 61 crystals, our DFT code and VASP agreed within 0.05 eV on a centre and 1 point on a share nine times in ten, but another choice of orbitals often changes a share by 10 to 60% of itself, and typically moves a centre by 0.1 eV, or by 0.3 for an early metal's d and 0.7 for a metal's p."}, "notes": ["Our DFT code projects the states on free atoms' orbitals, made orthogonal by Löwdin's method, and our own script averages over energy, so counts and shares are approximate.", "A shell's centre is the mean energy of the middle 80% of its filled states, over all its element's atoms, and its marks are the means around their 10% and 90% points. Its count includes its share of the bonds, so a formally empty shell has one too.", "What a shell has below the lowest energy that is counted, as in the 2s bands of N, O and F, is left out, so its count can be short.", "Energies are from the valence-band top, and states are counted down to −12 eV, or −17 for Ba 5p and As 4s. A shell may have gaps between its marks, so its centre is a mean and needn't be a level. Weight in a distant band can pull a mark far out, and the centre too.", "The shares of the highest filled and the lowest empty state are means over any states that are degenerate with them. Those within 0.3 eV can differ, since a flatter band nearby can outweigh that state.", "The rest of the states lies in shells that aren't named, such as most elements' outer s, or in no orbital, as between the atoms. Most metals' empty p shells aren't projected on, so their neighbours' counts and shares take in part of that weight.", "The empty d shell of Ba is projected on for the shares, and not for the counts.", "The d shells of Ba and Ce are wide enough to take in part of the neighbours' states, so their weight in the filled states can be too high.", "These states are calculated without spin–orbit coupling, which would split Ba 5p and Ce 4f.", "The remaining notes are on the crystal's structure and ground state.", "The gap in r²SCAN is typically 20 to 30% too narrow, by our tests."], "values": {"filled_shells": {"Ba 5p": {"electrons_per_atom": 6.0, "centre_eV": -10.4, "lower_mark_eV": -10.5, "upper_mark_eV": -10.2}, "Ce 5d": {"electrons_per_atom": 1.4, "centre_eV": -3.31, "lower_mark_eV": -6.8, "upper_mark_eV": -1.5}, "Ce 4f": {"electrons_per_atom": 0.9, "centre_eV": -1.67, "lower_mark_eV": -4.2, "upper_mark_eV": -0.5}, "As 4s": {"electrons_per_atom": 0.5, "centre_eV": -7.74, "lower_mark_eV": -9.8, "upper_mark_eV": -6.9}, "As 4p": {"electrons_per_atom": 1.2, "centre_eV": -4.24, "lower_mark_eV": -5.1, "upper_mark_eV": -2.7}, "O 2p": {"electrons_per_atom": 4.9, "centre_eV": -1.98, "lower_mark_eV": -5.0, "upper_mark_eV": -0.4}}, "shares_within_0.3_eV_of_the_valence_band_top_percent": {"O 2p": 94, "Ce 4f": 1, "Ba 5d": 1, "As 4p": 1, "the rest": 2}, "shares_within_0.3_eV_of_the_conduction_band_bottom_percent": {"Ce 4f": 97, "O 2p": 3}, "shares_of_the_highest_filled_state_percent": {"O 2p": 96, "Ce 4f": 1, "As 4p": 1, "the rest": 2}, "shares_of_the_lowest_empty_state_percent": {"Ce 4f": 99}}, "structure": {"cell": {"a": 5.458, "c": 7.854}, "sites": [["Ba", "1a", 0, 0, 0], ["Ce", "1b", 0, 0, 0.5], ["As", "2d", "1/3", "2/3", 0.2355], ["O", "2d", "1/3", "2/3", 0.0249], ["O", "6g", 0.0938, 0.3429, 0.3122]], "relaxed_in": "r²SCAN", "starting_structure": "a calculated one from the Alexandria database"}, "ground_state": {"method": "r²SCAN", "program": "our DFT code", "energy_above_hull_meV_per_atom": 35, "magnetic_order": "none"}, "notes_on_the_results": {"notes": ["The highest energy at which Ba 5p holds most of the states is −10.32 eV, and the next band begins 2.10 eV above that."]}, "run_times": {"this_property": ["Our DFT code, r²SCAN single point with density of states, 2 runs (12 atoms, 144 k-points, 1,008-point k-mesh for the density of states): 26 to 27 s each on 16 vCPUs (Intel Xeon).", "Of these, the runs added for the analysis of the shells (methods run: r²SCAN) used 6.9 vCPU-minutes.", "Of these, the runs added for the analysis of the band edges (methods run: r²SCAN) used 7.2 vCPU-minutes.", "A calculation may also rest on runs that weren't added for it."]}}